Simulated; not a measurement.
{"formula": "Sr(NO3)2", "space_group": "Pa-3", "property": "point defect", "of": {"defect": "interstitial O"}, "method": {"name": "r²SCAN supercell at one k-point, searched from several starting structures in PBEsol, corrected for its size, and set against HSE06's band edges", "program": "VASP 6.6.1, with our DFT code for the band edges and the permittivity, our DFT code for the search for higher spins, and pydefect 0.10.1 for the correction"}, "notes": ["The remaining notes are on the crystal's structure and ground state.", "The gap in r²SCAN is typically 20 to 30% too narrow, by our tests."], "structure": {"cell": {"a": 7.767}, "sites": [["Sr", "4a", 0, 0, 0], ["N", "8c", 0.3412, 0.3412, 0.3412], ["O", "24d", 0.0273, 0.7296, 0.7806]], "relaxed_in": "r²SCAN", "starting_structure": "a measured one from the Crystallography Open Database"}, "values": {"host_band_gap_eV": 5.88, "stable_charges": null, "transition_levels": [{"charges": "+1/0", "above_valence_band_eV": 1.74, "below_conduction_band_eV": 4.14}, {"charges": "0/-1", "above_valence_band_eV": 3.71, "below_conduction_band_eV": 2.17}, {"charges": "-1/-2", "above_valence_band_eV": 4.32, "below_conduction_band_eV": 1.56}], "formation_energy_with_fermi_level_at_valence_band_top_eV": {"+1": 1.21, "0": 2.95, "-1": 6.66, "-2": 10.98}, "formation_energy_with_fermi_level_in_mid_gap_eV": 2.95, "growth_for_these_energies": {"chemical_potentials_from_elements_at_0_K_eV": {"O": -0.51}, "in_equilibrium_with": ["N₂ gas at 1000 K and 1 bar", "solid SrO from the Materials Project"]}, "unpaired_electrons": {"+1": 1, "0": 0, "-1": 1, "-2": 0}, "capture_of_a_carrier": {"charge_before": -1, "captures": "hole", "zero_phonon_line_eV": 3.71, "relaxation_energy_eV": null, "mean_phonon_energy_meV": null, "huang_rhys_factor": null, "classical_barrier_to_nonradiative_capture_eV": null, "emission_peak_if_radiative_eV": null, "emission_width_at_300_K_eV": null}}, "ground_state": {"method": "r²SCAN", "program": "our DFT code", "energy_above_hull_meV_per_atom": 0, "magnetic_order": "none"}, "notes_on_the_results": {"notes": ["Charges from +2 to −2 were calculated, in a supercell of 72 atoms whose images lie 11.0 Å apart. There, at one mean-value k-point, away from Γ, VASP relaxed 16 defect structures with PBEsol, and then, with r²SCAN, the best at each charge that the defect held. A relaxation stops, often at its first step in the second functional, once it is predicted to gain under 4 meV more in the first or 8 meV in the second, and that gain is counted. One that runs out of steps may have up to 50 meV left. The size correction (after Kumagai and Oba) uses a static permittivity of 5.6.", "Aligned by the mean electrostatic potential, HSE06's valence-band top lies 0.93 eV below r²SCAN's, and its conduction-band bottom 0.58 eV above r²SCAN's, whose gap is 4.36 eV with the supercell's settings. Unless it is said below, a deep level stays put while those edges move, so its depth changes by that edge's shift.", "At a charge of −2, it has 1 N at 1.30 Å. At a charge of −1, with one unpaired electron and 94% of the atoms' spin on two O, it has 1 N at 1.38 Å. At a charge of 0, it has 1 O at 1.35 Å. At a charge of +1, with one unpaired electron and 84% of the atoms' spin on two O, it has 1 O at 1.26 Å.", "At a charge of +2 it or the atoms near it can rearrange, but the best such structure that was found seems to miss being stable by 0.40 eV (which isn't settled) where it comes nearest: it has 1 O at 1.25 Å.", "By these energies the crystal can't form from N₂ and O₂ at 1000 K and 1 bar (−1.03 eV for N and −1.10 eV for O), so the growth that needs the least of those gases is taken, whether or not it is the best. From its element at 0 K, whatever else that would form, it costs 0.51 eV less.", "Where a closed shell's last filled and first empty orbitals lay close in energy and were at least partly localised, our DFT code relaxed it in r²SCAN both without spin and as a triplet. For the charge of +2, where they lay 0.05 eV apart, the triplet puts a hole into the valence band, and so isn't counted as a state of the defect; its total energy is 0.50 eV lower than the closed shell's. With the true, wider gap the defect might hold such a triplet, so the spin at +2 is unsure in r²SCAN. No state with opposed spins and no net moment was sought.", "For the charge of +2 the higher spin is passed over only for how its spread carriers are counted. With the true, wider gap the defect might hold them otherwise than in r²SCAN, and that spin might then be the lower. So the energy at a charge of +2 turns on that, and isn't settled. That leaves the list of stable charges unsettled.", "At a charge of −1 the defect can capture a hole from the valence-band top, which frees 3.71 eV. The energy that the atoms then give to phonons is uncertain, since before they move the captured carrier may lie partly in a band, so it isn't given, and nor is what follows from it. Any error in HSE06's gap passes into these energies. The hole is taken from its band's edge, though by this method it first traps itself in this crystal, by 1.00 eV, which would lower the zero-phonon line by as much.", "This method gives each carrier all of its band edge's move from r²SCAN to HSE06, or none of it, though a carrier may really take a part. Carriers that several atoms near the defect share are given none, which may leave the calculated state too low at a charge of +2 and +1. So the energy at a charge of +2 turns on that, and isn't settled.", "These numbers aren't settled, and are only for information. The charges that came out stable are +1, 0, −1 and −2. With the Fermi level at the valence-band top, the formation energy came out at 1.61 eV at a charge of +2.", "With the Fermi level less than 0.39 eV below the conduction-band bottom its energy is below zero, so it would form until it had pushed the Fermi level back.", "By this method, the last electron at a charge of −2 is bound hardly more deeply, if at all, than one that traps itself in the perfect crystal, which gains 1.58 eV with its self-interaction avoided. So it may belong or pass to the host, and that charge may not be stable. Each charge's spin was chosen at a k-point that splits degenerate levels, and in PBEsol unless another came close there or a triplet was run as above, so a higher one may be the true one. Only its likeliest places were calculated, so a lower one may have been missed. Only the nearest neighbours are listed, so longer bonds may be left out. HSE06 often makes so wide a gap too narrow, by a few tenths of an eV or, in the widest, by over 2 eV, so levels may lie further from one edge or both than is given, and one just inside the true gap may be missed. The edges' error also passes into the formation energies of charged states, and of those with a shallow or localised carrier."], "on_the_method": {"known_error": "This sort of defect wasn't checked systematically, but donors' levels deeper than 0.1 eV were 0.4 eV from measured ones on average, and anion vacancies' 0.6 eV; formation energies were 0.5 eV off for Schottky and Frenkel pairs, nearly all in halides, and a like calculation of neutral oxygen vacancies was 0.8 eV off."}}, "run_times": {"this_property": ["Our DFT code, r²SCAN single point (36 atoms, 3×3×3 k-mesh): 7 s on 4 vCPUs (Intel Xeon 6975P-C).", "Our DFT code, HSE06 single point (36 atoms, 3×3×3 k-mesh): 44 s on 16 vCPUs (AMD EPYC).", "Our DFT code, HSE06 single point with band energies (36 atoms, 3×3×3 k-mesh, bands at 1 k-point): 76 s on 16 vCPUs (AMD EPYC).", "Our DFT code, r²SCAN single point with band energies (36 atoms, 54 k-points, bands at 4 k-points): 16 s on 4 vCPUs (AMD EPYC).", "Our DFT code, r²SCAN DFPT Γ-point phonons, permittivity and Born charges with their ground state (36 atoms, 3×3×3 k-mesh, further k-points of its own for the field's response): 47 s on 16 vCPUs (AMD EPYC).", "pydefect, finite-size charge corrections, 17 runs: 2 to 4 s each on 4 vCPUs, summing to 41 s.", "Our DFT code, r²SCAN relaxation of a supercell's atoms, to compare its spins, 2 runs (73 atoms, 1 k-point): 3.9 min (5 steps) and 17 min (spin-polarised, 15 steps) on 4 vCPUs (Intel Xeon).", "Its runs, timed or not, include those on the perfect crystal, and any on an element, but not those behind its hull of competing phases."]}}